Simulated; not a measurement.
{"formula": "Tl2AgF8", "space_group": "C2/m", "property": "electric field gradients and quadrupole couplings", "method": {"name": "r²SCAN", "program": "dft", "known_error": "In our tests on 74 crystals, none a known magnet or with a U, 83 quadrupole couplings lay typically 10% from the measured ones, but small ones can be far off, and in four salts with nearly degenerate d orbitals Fe's Mössbauer splittings were mostly 1.6 to 3 times too large."}, "notes": ["The gradients are for atoms at rest. Vzz is the tensor's principal value of largest size. A site's number counts its element's sites in the structure's order.", "Spin–orbit coupling is left out, which can move the gradients at and beside Tl. In our tests it moved some heavy elements' by next to nothing, and Bi's in Bi₂Se₃ by over half.", "We haven't compared a gradient at Tl with measurement, so the known error doesn't cover it.", "The gradients are those of the magnetic state, whose order, uneven filling of the orbitals or slight distortion can give a site a gradient or an asymmetry that the structure's symmetry forbids. Where it makes a site's atoms differ, the largest is given.", "The remaining notes are on the crystal's structure and ground state.", "r²SCAN can choose the wrong magnetic order, or give one to a crystal that really has none."], "caution": "Some of these results are doubtful; see the notes after them.", "values": {"sites": {"Tl": {"Vzz_1e21_V_per_m2": 9.62, "asymmetry": 0.94}, "Ag": {"Vzz_1e21_V_per_m2": 19.7, "asymmetry": 0.28, "Vzz_axis": "towards a neighbouring F"}, "F1": {"Vzz_1e21_V_per_m2": 19.3, "asymmetry": 0.1}, "F2": {"Vzz_1e21_V_per_m2": -9.64, "asymmetry": 0.86}, "F3": {"Vzz_1e21_V_per_m2": -9.88, "asymmetry": 0.64}}}, "structure": {"cell": {"a": 9.355, "b": 6.802, "c": 5.157, "beta": 102.03}, "sites": [["Tl", "4i", 0.3206, 0, 0.5636], ["Ag", "2a", 0, 0, 0], ["F", "4i", 0.124, 0, 0.7217], ["F", "4i", 0.445, 0, 0.2446], ["F", "8j", 0.1681, 0.2002, 0.2685]], "relaxed_in": "r²SCAN", "starting_structure": "a calculated one from the Alexandria database"}, "ground_state": {"method": "r²SCAN", "program": "dft", "energy_above_hull_meV_per_atom": 38, "magnetic_order": "antiferromagnetic"}, "notes_on_the_results": {"notes": ["By Löwdin's projections, Ag's d orbitals hold 9.32 electrons, and dxy + dx²−y² − (dxz + dyz)/2 − dz² is +0.60, with z along the axis of Vzz. These counts move charge from anions to cations, so they compare only between sites with like neighbours, and to about 0.03 electron. A positive imbalance makes Vzz more positive, but uneven p orbitals, which aren't counted, often outweigh it.", "Where the asymmetry is near 1, Vzz's sign and axis say little.", "The remaining notes are on the crystal's structure and ground state.", "Without a U, the gap in r²SCAN of a compound with moments on an open d shell can be several times too narrow."]}, "run_times": {"this_property": ["r²SCAN single point with electric field gradients (22 atoms, 120 k-points, spin-polarised): 32 s on 16 vCPUs (Intel Xeon).", "r²SCAN single point (22 atoms, 120 k-points, spin-polarised): 44 s on 16 vCPUs (Intel Xeon).", "Together these used 20 vCPU-minutes."]}}